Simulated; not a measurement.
{"formula": "Ga4SnS7", "space_group": "Pc", "property": "point defect", "of": {"defect": "F on S's site", "site": ["S", "2a", 0.3629, 0.4198, 0.6924]}, "method": {"name": "r²SCAN supercell at one k-point, searched from several starting structures in PBEsol, corrected for its size, and set against HSE06's band edges", "program": "VASP 6.6.1, with our DFT code for the band edges and the permittivity, and pydefect 0.10.1 for the correction"}, "notes": ["The remaining notes are on the crystal's structure and ground state.", "The gap in r²SCAN is typically 20 to 30% too narrow, by our tests."], "caution": "Some of these results are doubtful; see the notes after them.", "values": {"host_band_gap_eV": 3.24, "stable_charges": [1, -1, -3], "further_charges_may_be_stable": true, "transition_levels": [{"charges": "+1/-1", "above_valence_band_eV": 2.11, "below_conduction_band_eV": 1.13}, {"charges": "-1/-3", "above_valence_band_eV": 2.88, "below_conduction_band_eV": 0.37}], "formation_energy_with_fermi_level_at_valence_band_top_eV": {"+1": -0.79, "0": 1.63, "-1": 3.43, "-2": 6.37, "-3": 9.18}, "formation_energy_with_fermi_level_in_mid_gap_eV": 0.83, "growth_for_these_energies": {"favours_the_defect": "most", "chemical_potentials_from_elements_at_0_K_eV": {"F": -3.7, "S": -1.03}, "in_equilibrium_with": ["elemental Sn", "solid GaF₃ from the Materials Project", "solid GaS from the Materials Project"]}, "capture_of_a_carrier": {"charge_before": -1, "captures": "hole", "zero_phonon_line_eV": 1.8, "relaxation_energy_eV": 1.49, "mean_phonon_energy_meV": null, "huang_rhys_factor": null, "classical_barrier_to_nonradiative_capture_eV": null, "emission_peak_if_radiative_eV": null, "emission_width_at_300_K_eV": null}}, "structure": {"cell": {"a": 7.31, "b": 6.42, "c": 12.515, "beta": 106.36}, "sites": [["Ga", "2a", 0, 0.0605, 0], ["Ga", "2a", 0.2491, 0.4251, 0.508], ["Ga", "2a", 0.3703, 0.2469, 0.2424], ["Ga", "2a", 0.5044, 0.0726, 0.0022], ["Sn", "2a", 0.8489, 0.3677, 0.1984], ["S", "2a", 0.0916, 0.0642, 0.1915], ["S", "2a", 0.2163, 0.2435, 0.9294], ["S", "2a", 0.3629, 0.4198, 0.6924], ["S", "2a", 0.4771, 0.2628, 0.4367], ["S", "2a", 0.6029, 0.0608, 0.1935], ["S", "2a", 0.7325, 0.2586, 0.9565], ["S", "2a", 0.9626, 0.2702, 0.4358]], "relaxed_in": "r²SCAN", "starting_structure": "a measured one from the Crystallography Open Database"}, "ground_state": {"method": "r²SCAN", "program": "our DFT code", "energy_above_hull_meV_per_atom": 0, "magnetic_order": "none"}, "notes_on_the_results": {"notes": ["Charges from +1 to −3 were calculated, in a supercell of 48 atoms whose images lie 9.7 Å apart. There, at one mean-value k-point, away from Γ, VASP relaxed 22 defect structures with PBEsol, and then, with r²SCAN, the best at each charge that the defect held. A relaxation stops, often at its first step in the second functional, once it is predicted to gain under 4 meV more in the first or 8 meV in the second, and that gain is counted. One that runs out of steps may have up to 50 meV left. The size correction (after Kumagai and Oba) uses a static permittivity of 8 to 21 by axis. Of three sites it is on the one that is lowest at a charge of +1, by 0.30 and 1.01 eV in PBEsol. Its other charges were started only there, and on another site its levels may differ. Of the seven sites that S has, only three were calculated.", "Aligned by the mean electrostatic potential, HSE06's valence-band top lies 0.30 eV below r²SCAN's, and its conduction-band bottom 0.25 eV above r²SCAN's, whose gap is 2.69 eV with the supercell's settings. These values leave out spin–orbit coupling, which hardly changes the ground state's gap. Unless it is said below, a deep level stays put while those edges move, so its depth changes by that edge's shift.", "The level (+1/−1) takes more than one electron at once (negative U), and there the charge 0 lies 0.31 eV higher. The level (−1/−3) takes more than one electron at once, but there the charge −2 lies 0.07 eV higher, so near that a negative U isn't shown.", "At a charge of +1, it has 2 Ga at 1.97 Å, where S had 2 Ga at 2.22 Å, and lies 0.7 Å off the site. At a charge of −1, it has 1 Ga at 1.97 Å and 1 Sn at 2.26 Å, where S had 2 Ga at 2.22 Å (of which 1 Ga is now 3.15 Å away), and lies 1.9 Å off the site, and one Ga atom has moved 0.7 Å towards the defect's site. At a charge of −3, it has 1 Ga at 2.12 Å and 1 Sn at 2.13 Å, where S had 2 Ga at 2.22 Å (of which 1 Ga is now 2.88 Å away), and lies 1.9 Å off the site, and one Ga atom has moved 1.3 Å towards the defect's site.", "At a charge of −1 the defect can capture a hole from the valence-band top, which frees 1.80 eV. The atoms then rearrange, by 15.4 amu^½ Å in mass-weighted distance, and give 1.49 eV to phonons, so the emission peaks at 0.31 eV. Of that relaxation, 0.13 eV is the correction for the cell's size, mostly for the ions' polarisation beyond it. The motion and its forces are only those within the cell. An atom moves by 1.5 Å or more, so that distance is too long if a like site lies nearer. By the forces that set off that motion, the phonons' mean energy is 8 meV, and so the Huang–Rhys factor is 189. That makes the band 0.26 eV wide at half its height in the cold, and 0.66 eV at 300 K. The two states' parabolas cross 0.02 eV up, which is the classical barrier to capture without light. Any error in HSE06's gap passes into these energies. This capture is at the level (0/−1), 1.80 eV above the valence-band top and 1.44 eV below the conduction-band bottom. That isn't among the levels above, since the state at a charge of 0 misses being stable by 0.31 eV where it comes nearest. In that state, with one unpaired electron and 49% of the atoms' spin on one Ga, it has 2 Ga at 1.85 to 2.25 Å, where S had 2 Ga at 2.22 Å, and lies 0.8 Å off the site. One pair of parabolas doesn't describe so long a move, so the phonons' energy, the Huang–Rhys factor and the barrier can't be trusted. By these energies so much of what the capture frees goes to phonons that it would hardly give light, so its peak and width are only for information. The hole is taken from its band's edge, though by this method it first traps itself in this crystal, by perhaps 0.30 eV, which would lower the zero-phonon line by as much. In our tests in GaN, this method's emission peaks were 0.15 to 0.9 eV too low.", "At a charge of −1 and −3 at least one starting structure didn't settle, or rearranged the whole cell, and is left out.", "F₂ is taken as no richer than at 1000 K and 1 bar, and all else is at 0 K. With the Fermi level less than 0.79 eV above the valence-band top, or less than 0.18 eV below the conduction-band bottom, its energy is below zero, so it would form until it had pushed the Fermi level back.", "The size correction reaches 1.6 eV, so the energy at a charge of −3 is less sure. Only the nearest neighbours are listed, so longer bonds may be left out. HSE06 often makes so wide a gap too narrow, by a few tenths of an eV or, in the widest, by over 2 eV, so levels may lie further from one edge or both than is given, and one just inside the true gap may be missed. The edges' error also passes into the formation energies of charged states, and of those with a shallow or localised carrier."], "on_the_method": {"known_error": "Twenty donors' levels were 0.15 eV from measured ones on average, but the seven deeper than 0.1 eV were 0.4 off and the worst 1.4; formation energies were 0.5 eV off for Schottky and Frenkel pairs, nearly all in halides, and a like calculation of neutral oxygen vacancies was 0.8 eV off."}}, "run_times": {"this_property": ["Our DFT code, r²SCAN single point (24 atoms, 24 k-points): 23 s on 4 vCPUs (AMD EPYC).", "Our DFT code, HSE06 single point with band energies (24 atoms, 24 k-points, bands at 2 k-points): 3.1 min on 32 vCPUs (AMD EPYC).", "Our DFT code, r²SCAN single point with band energies (24 atoms, 36 k-points, bands at 4 k-points): 13 s on 16 vCPUs (AMD EPYC).", "Our DFT code, r²SCAN DFPT Γ-point phonons, permittivity and Born charges with their ground state (24 atoms, 36 k-points, further k-points of its own for the field's response): 2.8 min on 16 vCPUs (AMD EPYC).", "pydefect, finite-size charge corrections, 24 runs: 2 to 3 s each on 4 vCPUs, summing to 51 s.", "Its runs, timed or not, include those on the perfect crystal, and any on an element, but not those behind its hull of competing phases."]}}